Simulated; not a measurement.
{"formula": "LaScRh2Ga2", "space_group": "P-3m1", "property": "relaxed structure and formation energy", "method": {"name": "r²SCAN", "program": "dft", "known_error": "On alloys and other crystals with few anions or none in our tests, it missed measured formation enthalpies by 0.05 eV per atom and volumes by 1.5% on average. Its competing phases and elements may have used any of our builds. Put on one zero, their energies agreed within 0.13 meV per atom in nine of ten, but about one magnetic run in fifty ended in another state."}, "notes": ["A learned potential took the relaxation's first steps, and DFT finished it. No distortion of lower symmetry was looked for, except any that an order of spins or orbitals brings, so the crystal may be unstable against one.", "The hull is built from a list of measured and predicted phases of these elements, in the same method. Most of those were relaxed by a learned potential and then loosely by DFT, which in a few left the potential's cell as it was.", "In our tests the cohesive energies of 22 transition metals missed by 0.4 eV per atom on average, and a compound carries its elements' errors in proportion.", "The states at the Fermi level are averaged over about 0.1 eV.", "The formation energy is relative to double hcp La, hcp Sc (ferromagnetic in r²SCAN, unlike the real metal; the moments lower that metal by about 40 meV per Sc atom), fcc Rh and α-Ga.", "Our list of phases has no other structure of this formula, so none was compared."], "values": {"formation_energy_eV_per_atom": -0.917, "energy_above_hull_meV_per_atom": 33, "cohesive_energy_eV_per_atom": 5.0, "band_gap_eV": 0.0, "states_at_fermi_level_per_eV_per_atom": 0.76, "unenhanced_sommerfeld_coefficient_mJ_per_K2_per_mol_of_atoms": 1.78, "density_g_per_cm3": 7.43, "volume_Å3_per_atom": 19.71, "magnetic_order": "none", "dimensions_of_bonding": 3, "is_polar": false, "nearest_neighbours_Å": {"Rh–Ga": 2.58, "Sc–Rh": 2.71, "La–Ga": 3.23}, "neighbours": {"La": "6 Ga at 3.23 Å, 2 Sc at 3.59 Å and 6 Rh at 3.60 Å", "Sc": "6 Rh at 2.71 Å, 6 Ga at 2.96 Å and 2 La at 3.59 Å", "Rh": "4 Ga at 2.58 Å, 3 Sc at 2.71 Å, 3 Rh at 3.23 Å and 3 La at 3.60 Å", "Ga": "4 Rh at 2.58 Å, 3 Sc at 2.96 Å and 3 La at 3.23 Å"}, "lowest_mixture_of_other_formulas": [{"formula": "ScRh2Ga", "space_group": "Fm-3m", "share_of_atoms": 0.333, "formation_energy_eV_per_atom": -1.038, "structure_is_from": "the Materials Project"}, {"formula": "LaGa2", "space_group": "P6/mmm", "share_of_atoms": 0.25, "formation_energy_eV_per_atom": -0.819, "structure_is_from": "the Materials Project"}, {"formula": "LaRhGa", "space_group": "Pnma", "share_of_atoms": 0.25, "formation_energy_eV_per_atom": -0.883, "structure_is_by_analogy": true}, {"formula": "ScRh", "space_group": "Pm-3m", "share_of_atoms": 0.167, "formation_energy_eV_per_atom": -1.075, "structure_is_from": "the Materials Project"}], "energy_above_that_mixture_meV_per_atom": 33}, "structure": {"cell": {"a": 4.358, "c": 7.19}, "sites": [["La", "1a", 0, 0, 0], ["Sc", "1b", 0, 0, 0.5], ["Rh", "2d", "1/3", "2/3", 0.3588], ["Ga", "2d", "1/3", "2/3", 0.718]], "relaxed_in": "r²SCAN", "before_relaxation": {"source": "a calculated one from the Alexandria database", "space_group": "P-3m1", "cell": {"a": 4.397, "c": 7.127}, "sites": [["La", "1a", 0, 0, 0], ["Sc", "1b", 0, 0, 0.5], ["Rh", "2d", "1/3", "2/3", 0.3538], ["Ga", "2d", "1/3", "2/3", 0.7217]]}}, "notes_on_the_results": {"notes": ["No lower state came from starting with parallel spins."]}, "run_times": {"relaxation_and_ground_state": ["The learned potential PET-MAD, first guess at the structure, which DFT may not use (6 atoms): 13 s on 4 vCPUs (AMD EPYC).", "r²SCAN single point, 5 runs (6 atoms): from 5 s (320 k-points, light settings) to 12 s (972 k-points) on 4 vCPUs (AMD EPYC), summing to 45 s.", "r²SCAN relaxation (6 atoms, 450 k-points, 6 steps): 22 s on 4 vCPUs (AMD EPYC).", "r²SCAN single point with band energies (6 atoms, 450 k-points, bands at 237 k-points): 23 s on 4 vCPUs (AMD EPYC).", "Together these used 6.9 vCPU-minutes."]}}